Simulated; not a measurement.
{"formula": "C19H15BrO3", "space_group": "P-1", "property": "band gap", "method": {"name": "HSE06, without phonons or spin–orbit coupling, but for the values that name the coupling", "program": "dft", "known_error": ""}, "notes": ["Coordinates of k are in the reciprocal axes of the conventional cell."], "values": {"band_gap_eV": 3.03, "gap_type": "indirect, but nearly direct", "valence_top_at": "zone-boundary point k = (0, 0, 0.5)", "conduction_bottom_at": "zone-boundary point k = (0, 0.5, 0)", "least_direct_gap_eV": 3.06, "least_direct_gap_at": "zone-boundary point k = (0, 0.5, 0)", "band_gap_with_spin_orbit_eV": 3.02}, "structure": {"cell": {"a": 7.273, "b": 9.948, "c": 10.999, "alpha": 97.71, "beta": 95.3, "gamma": 106.49}, "sites": [["C", "2i", 0.0044, 0.2379, 0.247], ["C", "2i", 0.0248, 0.746, 0.2084], ["C", "2i", 0.0517, 0.852, 0.3034], ["C", "2i", 0.1187, 0.2725, 0.9016], ["C", "2i", 0.1244, 0.6333, 0.2065], ["C", "2i", 0.145, 0.2415, 0.3374], ["C", "2i", 0.1966, 0.8443, 0.7463], ["C", "2i", 0.2619, 0.5128, 0.6124], ["C", "2i", 0.3071, 0.07, 0.0757], ["C", "2i", 0.3283, 0.7377, 0.9198], ["C", "2i", 0.3239, 0.6167, 0.5403], ["C", "2i", 0.3484, 0.3192, 0.3496], ["C", "2i", 0.338, 0.1678, 0.9953], ["C", "2i", 0.3546, 0.8361, 0.8383], ["C", "2i", 0.3909, 0.4951, 0.706], ["C", "2i", 0.4182, 0.4214, 0.2749], ["C", "2i", 0.4608, 0.0691, 0.1591], ["C", "2i", 0.4821, 0.7347, 1.0027], ["C", "2i", 0.4838, 0.3008, 0.441], ["H", "2i", 0.029, 0.0716, 0.6969], ["H", "2i", 0.0366, 0.2925, 0.1692], ["H", "2i", 0.032, 0.5374, 0.2335], ["H", "2i", 0.0995, 0.1811, 0.4103], ["H", "2i", 0.1132, 0.4449, 0.5946], ["H", "2i", 0.1545, 0.8634, 0.3851], ["H", "2i", 0.1541, 0.6002, 0.1138], ["H", "2i", 0.1639, -0.0036, 0.0722], ["H", "2i", 0.1887, 0.6604, 0.9183], ["H", "2i", 0.2239, 0.6336, 0.4691], ["H", "2i", 0.2592, 0.6708, 0.2703], ["H", "2i", 0.3192, 0.4351, 0.2012], ["H", "2i", 0.3424, 0.415, 0.7632], ["H", "2i", 0.4412, -0.0056, 0.2235], ["H", "2i", 0.4629, 0.6575, 0.0648], ["O", "2i", 0.1719, 0.3775, 0.9812], ["O", "2i", 0.1845, 0.1577, 0.9058], ["O", "2i", 0.2348, 0.9197, 0.6664], ["Br", "2i", 0.4087, 0.1588, 0.5411]], "relaxed_in": "r²SCAN+rVV10", "starting_structure": "a measured one from the Crystallography Open Database"}, "ground_state": {"method": "r²SCAN+rVV10", "program": "dft", "energy_above_hull_meV_per_atom": 236, "band_gap_eV": 2.33, "magnetic_order": "none"}, "notes_on_the_results": {"notes": ["The gap with spin–orbit coupling is HSE06's, less the 0.01 eV that the coupling takes from the gap in r²SCAN on this structure.", "The remaining notes are on the crystal's structure and ground state.", "Its volume ends 9% smaller than in the measured structure from which it began. The calculation leaves out thermal and zero-point expansion."]}, "run_times": {"this_property": ["HSE06 single point with band energies (76 atoms, 12 k-points, bands at 6 k-points): 39 s on 32 vCPUs (Intel Xeon).", "r²SCAN single point, 2 runs (76 atoms): 13 s (18 k-points) and 32 s (60 k-points) on 16 vCPUs (Intel Xeon).", "r²SCAN single point with band energies, 2 runs (76 atoms, 18 k-points): 24 s (bands at 29 k-points) and 43 s (bands at 65 k-points) on 16 vCPUs (Intel Xeon).", "r²SCAN+SOC single point with band energies (76 atoms, 18 k-points, with a search for the band edges over many further k-points): 53 s on 16 vCPUs (Intel Xeon).", "Together these used 65 vCPU-minutes.", "Of these, the runs added for a study of the band edges with spin–orbit coupling (methods run: r²SCAN, r²SCAN+SOC) used 44 vCPU-minutes.", "A calculation may also rest on runs that weren't added for it."]}}